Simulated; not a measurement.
{"formula": "TiV5Mn6", "space_group": "Cmmm", "property": "relaxed structure and formation energy", "method": {"name": "r²SCAN", "program": "dft", "known_error": "On magnetic metals in our tests, it missed measured formation enthalpies by 0.08 eV per atom and volumes by 2% on average. Its competing phases and elements may have used any of our builds. Put on one zero, their energies agreed within 0.13 meV per atom in nine of ten, but about one magnetic run in fifty ended in another state."}, "notes": ["A learned potential took the relaxation's first steps, and DFT finished it. No distortion of lower symmetry was looked for, except any that an order of spins or orbitals brings, so the crystal may be unstable against one.", "The hull is built from a list of measured and predicted phases of these elements, in the same method. Most of those were relaxed by a learned potential and then loosely by DFT, which in a few left the potential's cell as it was.", "In our tests the cohesive energies of 22 transition metals missed by 0.4 eV per atom on average, and a compound carries its elements' errors in proportion.", "The states at the Fermi level are averaged over about 0.1 eV.", "A label such as V1 counts that element's sites, in the structure's order.", "The formation energy is relative to ω-Ti (lower in r²SCAN than its usual form), bcc V and antiferromagnetic δ-Mn (lower in r²SCAN than its usual form).", "Our list of phases has no other structure of this formula, so none was compared.", "r²SCAN can give a metal moments that are too large, or that the real one lacks, and can choose the wrong order.", "r²SCAN's large moments on V made several metals' volumes over 5% too large in our tests."], "values": {"formation_energy_eV_per_atom": -0.204, "energy_above_hull_meV_per_atom": 9, "cohesive_energy_eV_per_atom": 4.16, "band_gap_eV": 0.0, "states_at_fermi_level_per_eV_per_atom": 0.52, "unenhanced_sommerfeld_coefficient_mJ_per_K2_per_mol_of_atoms": 1.22, "density_g_per_cm3": 6.63, "volume_Å3_per_atom": 13.2, "magnetic_order": "ferrimagnetic", "kind_of_order_is_decided_in_this_method": true, "net_moment_μB_per_formula_unit": 2.06, "dimensions_of_bonding": 3, "is_polar": false, "nearest_neighbours_Å": {"V–Mn": 2.55, "Ti–Mn": 2.59}, "neighbours": {"Ti": "8 Mn (4 at 2.59 and 4 at 2.61 Å) and 6 V (4 at 2.97 and 2 at 2.98 Å)", "V1": "8 Mn (4 at 2.56 and 4 at 2.59 Å), 4 V at 2.97 Å and 2 Ti at 2.98 Å", "V2": "8 Mn (4 at 2.58 and 4 at 2.59 Å), 2 Ti at 2.97 Å and 4 V (2 at 2.98 and 2 at 2.99 Å)", "V3": "8 Mn (2 at 2.55, 2 at 2.56 and 4 at 2.57 Å) and 6 V (4 at 2.97 and 2 at 2.98 Å)", "Mn1": "6 V (4 at 2.56 and 2 at 2.58 Å), 2 Ti at 2.59 Å and 6 Mn (1 at 2.93, 4 at 2.99 and 1 at 3.04 Å)", "Mn2": "7 V at 2.55 to 2.59 Å, 1 Ti at 2.61 Å and 6 Mn at 2.94 to 3.02 Å"}, "lowest_mixture_of_other_formulas": [{"formula": "TiV4Mn5", "space_group": "P4/mmm", "share_of_atoms": 0.833, "formation_energy_eV_per_atom": -0.21, "structure_is_from": "OQMD"}, {"formula": "VMn", "space_group": "Pm-3m", "share_of_atoms": 0.167, "formation_energy_eV_per_atom": -0.224, "structure_is_from": "the Materials Project"}], "energy_above_that_mixture_meV_per_atom": 9}, "structure": {"cell": {"a": 4.205, "b": 12.626, "c": 5.969}, "sites": [["Ti", "2a", 0, 0, 0], ["V", "2d", 0, 0, 0.5], ["V", "4i", 0, 0.3343, 0], ["V", "4j", 0, 0.3333, 0.5], ["Mn", "4l", 0, 0.5, 0.2544], ["Mn", "8n", 0, 0.1687, 0.2533]], "relaxed_in": "r²SCAN", "before_relaxation": {"source": "a calculated one from the Alexandria database", "space_group": "Cmmm", "cell": {"a": 4.091, "b": 12.26, "c": 5.778}, "sites": [["Ti", "2a", 0, 0, 0], ["V", "2d", 0, 0, 0.5], ["V", "4i", 0, 0.3327, 0], ["V", "4j", 0, 0.3331, 0.5], ["Mn", "4l", 0, 0.5, 0.2544], ["Mn", "8n", 0, 0.1687, 0.2523]]}}, "run_times": {"relaxation_and_ground_state": ["The learned potential PET-OMat, first guess at the structure, which DFT may not use (12 atoms): 7 s on 4 vCPUs (AMD EPYC).", "r²SCAN single point (12 atoms, 72 k-points, spin-polarised): 51 s on 4 vCPUs (AMD EPYC).", "r²SCAN single point, 4 runs (12 atoms, spin-polarised, light settings): from 35 s (270 k-points) to 1.7 min (320 k-points) on 16 vCPUs (AMD EPYC), summing to 4.8 min.", "r²SCAN relaxation, 6 runs: from 16 s (12 atoms, 270 k-points, 6 steps) to 71 s (24 atoms, 150 k-points, spin-polarised, 9 steps) on 16 vCPUs (AMD EPYC), summing to 3.7 min.", "r²SCAN single point, 2 runs (12 atoms): 17 s (320 k-points, light settings) and 30 s (576 k-points) on 4 vCPUs (AMD EPYC).", "r²SCAN single point, 85 runs (spin-polarised): from 9 s to 43 s (both of those: 12 atoms, 320 k-points, light settings) on 16 vCPUs (AMD EPYC), summing to 27 min.", "r²SCAN single point with band energies (12 atoms, 540 k-points, bands at 244 k-points, spin-polarised): 30 s on 16 vCPUs (AMD EPYC).", "Together these used 9.8 vCPU-hours."]}}